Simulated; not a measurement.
{"formula": "Zr5Co4Ni", "space_group": "P4/mmm", "property": "orbital make-up of the electronic states", "method": {"name": "r²SCAN, with Löwdin's projections of the states", "program": "our DFT code", "known_error": "In our tests on 61 crystals, our DFT code and VASP agreed within 0.05 eV on a centre and 1 point on a share nine times in ten, but another choice of orbitals often changes a share by 10 to 60% of itself, and typically moves a centre by 0.1 eV, or by 0.3 for an early metal's d and 0.7 for a metal's p."}, "notes": ["Our DFT code projects the states on free atoms' orbitals, made orthogonal by Löwdin's method, and our own script averages over energy, so counts and shares are approximate.", "A shell's centre is the mean energy of the middle 80% of its filled states, over all its element's atoms, and its marks are the means around their 10% and 90% points. Its count includes its share of the bonds, so a formally empty shell has one too.", "Energies are from the Fermi level, and states are counted down to −12 eV, or −17 for Zr 4d. A shell may have gaps between its marks, so its centre is a mean and needn't be a level. Weight in a distant band can pull a mark far out, and the centre too.", "Densities of states are of both spins, and are converged to about 5%, except beside narrow peaks and in dips. Those at the Fermi level are averaged over about 0.1 eV, so beside a steep edge they take in its tail.", "The rest of the states lies in shells that aren't named, such as most elements' outer s, or in no orbital, as between the atoms. Most metals' empty p shells aren't projected on, so their neighbours' counts and shares take in part of that weight.", "The remaining notes are on the crystal's structure and ground state.", "r²SCAN puts the magnetic metals Cr, Fe and Co too low in energy beside many of their compounds, so one that has been made can seem unstable, most of all where that element is among its competing phases.", "r²SCAN can give a metal moments that are too large, or that the real one lacks, and can choose the wrong order."], "structure": {"cell": {"a": 3.208, "c": 16.02}, "sites": [["Zr", "1a", 0, 0, 0], ["Zr", "2g", 0, 0, 0.1999], ["Zr", "2g", 0, 0, 0.4003], ["Co", "2h", 0.5, 0.5, 0.0998], ["Co", "2h", 0.5, 0.5, 0.3006], ["Ni", "1d", 0.5, 0.5, 0.5]], "relaxed_in": "r²SCAN", "starting_structure": "a calculated one from the Materials Project"}, "values": {"filled_shells": {"Zr 4d": {"electrons_per_atom": 3.2, "centre_eV": -2.44, "lower_mark_eV": -4.3, "upper_mark_eV": -0.5}, "Co 3d": {"electrons_per_atom": 7.7, "centre_eV": -2.5, "lower_mark_eV": -3.8, "upper_mark_eV": -1.4}, "Ni 3d": {"electrons_per_atom": 8.8, "centre_eV": -2.29, "lower_mark_eV": -3.2, "upper_mark_eV": -1.1}}, "states_at_the_fermi_level_per_eV_per_atom": 0.73, "mean_states_per_eV_per_atom_in_ranges_from_the_fermi_level": {"−1.5 to 0 eV": 0.76, "−0.3 to 0 eV": 0.58, "0 to 0.3 eV": 0.81, "0 to 1.5 eV": 1.03}, "shares_at_the_fermi_level_percent": {"Zr 4d": 59, "Co 3d": 14, "Ni 3d": 10, "the rest": 16}, "states_at_the_fermi_level_per_eV_per_atom_of_its_element": {"Zr 4d": 0.87, "Co 3d": 0.26, "Ni 3d": 0.76}}, "ground_state": {"method": "r²SCAN", "program": "our DFT code", "energy_above_hull_meV_per_atom": 32, "magnetic_order": "antiferromagnetic"}, "notes_on_the_results": {"notes": ["Within 1.5 eV of the Fermi level the density of states, per eV and atom and averaged over about 0.1 eV, is highest (2.03) at +1.30 eV. Within 1.5 eV of the Fermi level it is lowest (0.48) at −0.70 eV."]}, "run_times": {"this_property": ["Our DFT code, r²SCAN single point with density of states (20 atoms, 363 k-points, 1,200-point k-mesh for the density of states, spin-polarised): 76 s on 16 vCPUs (AMD EPYC)."]}}